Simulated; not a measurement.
{"formula": "Ba7In2Se6F8", "space_group": "C2/m", "property": "surface energy and band edges", "of": {"face": "(0 1 0)", "termination": "Ba7In2Se6F8, with Ba7In2Se6F8 at 2.21 Å beneath it as cut"}, "method": {"name": "r²SCAN on a slab, with HSE06 for the band edges that are marked so", "program": "dft", "known_error": "In our tests on ten faces, ionisation energies were on average 0.4 eV off in HSE06 and 0.8 in r²SCAN, and up to 1.1 and 1.7 too low (MgO), and seven faces' affinities 0.3 and 0.4 eV off on average, and up to 0.9 and 1.2; the surface energy is untested."}, "notes": ["The cut breaks 9.5 Ba–Se (3.43 to 3.67 Å), 6.3 Ba–F (2.55 to 2.71 Å) and 1.6 In–Se (2.68 Å) bonds per nm², for the two new faces together.", "The slab is bare and stoichiometric. A learned potential (PET-OMat) chose its cut and starting positions, from which r²SCAN relaxed it, with its middle held. A reconstruction may have been missed.", "The remaining notes are on the crystal's structure and ground state.", "The gap in r²SCAN is typically 20 to 30% too narrow, by our tests."], "values": {"surface_energy_J_per_m2": 0.58, "ionisation_energy_eV": 4.37, "electron_affinity_eV": 2.67, "ionisation_energy_hse06_eV": 4.7, "electron_affinity_hse06_eV": 2.54, "gap_at_face_eV": 1.7, "tensile_surface_stress_averaged_over_directions_N_per_m": 0.1, "outer_atoms_move_out_from_slab_middle_A": {"F": {"least": -0.14, "greatest": 0.13}, "Se": {"least": -0.14, "greatest": 0.03}, "In": -0.48, "Ba": {"least": -0.12, "greatest": 0.01}}}, "structure": {"cell": {"a": 24.162, "b": 4.412, "c": 10.941, "beta": 106.85}, "sites": [["Ba", "2a", 0, 0, 0], ["Ba", "4i", 0.1721, 0, 0.24], ["Ba", "4i", 0.3654, 0, 0.0988], ["Ba", "4i", 0.4578, 0, 0.6457], ["In", "4i", 0.1716, 0, 0.624], ["Se", "4i", 0.0674, 0, 0.6336], ["Se", "4i", 0.2383, 0, 0.8496], ["Se", "4i", 0.3113, 0, 0.4994], ["F", "4i", 0.064, 0, 0.2604], ["F", "4i", 0.113, 0, 0.9968], ["F", "4i", 0.3835, 0, 0.836], ["F", "4i", 0.4766, 0, 0.1203]], "relaxed_in": "r²SCAN", "starting_structure": "a measured one from the Crystallography Open Database", "slab": {"atoms": 184, "thickness_A": 17.6, "surface_cell": {"a": 10.94, "b": 23.46, "gamma": 80.3}}}, "ground_state": {"method": "r²SCAN", "program": "dft", "energy_above_hull_meV_per_atom": 0, "magnetic_order": "none"}, "run_times": {"this_property": ["The learned potential PET-OMat, first guess at the structure, which DFT may not use (23 atoms): 8 s on 4 vCPUs (AMD EPYC).", "The learned potential PET-OMat, screening and relaxations of candidate slabs, 4 runs: from 1.9 min (at most 128 atoms, 1 face) to 6.7 min (at most 128 atoms, 15 faces) on 16 vCPUs, summing to 15 min.", "r²SCAN relaxation in a fixed cell, 8 runs (cell with vacuum): from 24 s (23 atoms, 8 k-points, 7 steps) to 2.4 min (184 atoms, 2 k-points, 6 steps) on 16 vCPUs (AMD EPYC), summing to 7.9 min.", "r²SCAN single point, 6 runs (23 atoms): from 25 s (30 k-points) to 33 s (8 k-points, cell with vacuum) on 4 vCPUs (AMD EPYC), summing to 2.9 min.", "r²SCAN single point, 10 runs: from 14 s (46 atoms, 2 k-points, cell with vacuum) to 2.0 min (184 atoms, 2 k-points, cell with vacuum) on 16 vCPUs (AMD EPYC), summing to 6.6 min.", "r²SCAN single point with band energies, 4 runs (cell with vacuum): from 42 s (46 atoms, 21 k-points, bands at 21 k-points) to 5.4 min (184 atoms, 2 k-points, bands at 10 k-points) on 16 vCPUs (AMD EPYC), summing to 9.8 min.", "r²SCAN single point with band energies, 2 runs (23 atoms, bands at 1 k-point): 12 s (15 k-points) and 17 s (25 k-points) on 4 vCPUs (AMD EPYC).", "HSE06 single point with band energies (23 atoms, 25 k-points, bands at 1 k-point): 41 s on 32 vCPUs (AMD EPYC).", "HSE06 single point, 3 runs (cell with vacuum): from 61 s (46 atoms, 2 k-points) to 6.0 min (115 atoms, 2 k-points) on 16 vCPUs (AMD EPYC), summing to 8.2 min.", "Together these used 13 vCPU-hours.", "These runs were for 4 cuts of its faces together."]}}